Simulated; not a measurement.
{"formula": "Nb14AlSn", "space_group": "P4/mmm", "property": "relaxed structure and formation energy", "method": {"name": "r²SCAN", "program": "dft", "known_error": "On alloys and other crystals with few anions or none in our tests, it missed measured formation enthalpies by 0.05 eV per atom and volumes by 1.5% on average. Its competing phases and elements may have used any of our builds. Put on one zero, their energies agreed within 0.13 meV per atom in nine of ten, but about one magnetic run in fifty ended in another state."}, "notes": ["A learned potential took the relaxation's first steps, and DFT finished it. No distortion of lower symmetry was looked for, except any that an order of spins or orbitals brings, so the crystal may be unstable against one.", "The values with spin–orbit coupling rest on a further run, with no atom moved. All the others leave it out.", "The hull is built from a list of measured and predicted phases of these elements, in the same method. Most of those were relaxed by a learned potential and then loosely by DFT, which in a few left the potential's cell as it was.", "In our tests the cohesive energies of 22 transition metals missed by 0.4 eV per atom on average, and a compound carries its elements' errors in proportion.", "The states at the Fermi level are averaged over about 0.1 eV.", "A label such as Nb1 counts that element's sites, in the structure's order.", "The formation energy is relative to bcc Nb, fcc Al and grey Sn.", "Our list of phases has no other structure of this formula, so none was compared.", "r²SCAN puts grey tin, the reference for Sn, about 0.1 eV per atom too far below white tin, the metal (against the real difference in Mehl et al., arXiv:2010.07168). So a metal's formation energy can be about 0.1 eV too high for each Sn atom, as our fit to measured intermetallics also finds, with a wide scatter. That changes its energy above the hull only where elemental Sn is a competing phase."], "structure": {"cell": {"a": 6.632, "c": 6.597}, "sites": [["Nb", "1a", 0, 0, 0], ["Nb", "1c", 0.5, 0.5, 0], ["Nb", "2e", 0, 0.5, 0.5], ["Nb", "2f", 0, 0.5, 0], ["Nb", "8r", 0.2464, 0.2464, 0.2402], ["Al", "1b", 0, 0, 0.5], ["Sn", "1d", 0.5, 0.5, 0.5]], "relaxed_in": "r²SCAN", "before_relaxation": {"source": "a calculated one from the Alexandria database", "space_group": "P4/mmm", "cell": {"a": 6.66, "c": 6.618}, "sites": [["Nb", "1a", 0, 0, 0], ["Nb", "1c", 0.5, 0.5, 0], ["Nb", "2e", 0, 0.5, 0.5], ["Nb", "2f", 0, 0.5, 0], ["Nb", "8r", 0.2465, 0.2465, 0.2409], ["Al", "1b", 0, 0, 0.5], ["Sn", "1d", 0.5, 0.5, 0.5]]}}, "values": {"formation_energy_eV_per_atom": -0.067, "energy_above_hull_meV_per_atom": 55, "cohesive_energy_eV_per_atom": 6.12, "band_gap_eV": 0.0, "states_at_fermi_level_per_eV_per_atom": 0.97, "unenhanced_sommerfeld_coefficient_mJ_per_K2_per_mol_of_atoms": 2.29, "density_g_per_cm3": 8.28, "volume_Å3_per_atom": 18.13, "magnetic_order": "none", "formation_energy_with_spin_orbit_eV_per_atom": -0.068, "band_gap_with_spin_orbit_eV": 0.0, "states_at_fermi_level_with_spin_orbit_per_eV_per_atom": 0.98, "dimensions_of_bonding": 3, "is_polar": false, "nearest_neighbours_Å": {"Nb–Nb": 2.8, "Nb–Al": 2.88, "Nb–Sn": 2.93}, "neighbours": {"Nb1": "12 Nb (8 at 2.80 and 4 at 3.32 Å) and 2 Al at 3.30 Å", "Nb2": "12 Nb (8 at 2.86 and 4 at 3.32 Å) and 2 Sn at 3.30 Å", "Nb3": "10 Nb (8 at 2.90 and 2 at 3.30 Å), 2 Al at 3.32 Å and 2 Sn at 3.32 Å", "Nb4": "14 Nb (8 at 2.83, 2 at 3.30 and 4 at 3.32 Å)", "Nb5": "12 Nb at 2.80 to 3.43 Å, 1 Al at 2.88 Å and 1 Sn at 2.93 Å", "Al": "14 Nb (8 at 2.88, 2 at 3.30 and 4 at 3.32 Å)", "Sn": "14 Nb (8 at 2.93, 2 at 3.30 and 4 at 3.32 Å)"}, "lowest_mixture_of_other_formulas": [{"formula": "Nb", "share_of_atoms": 0.562}, {"formula": "Nb3Sn", "space_group": "Pm-3n", "share_of_atoms": 0.25, "formation_energy_eV_per_atom": -0.226, "structure_is_from": "the Materials Project"}, {"formula": "Nb2Al", "space_group": "P4_2/mnm", "share_of_atoms": 0.188, "formation_energy_eV_per_atom": -0.349, "structure_is_from": "the Materials Project"}], "energy_above_that_mixture_meV_per_atom": 55}, "notes_on_the_results": {"notes": ["No lower state came from starting with parallel or opposed spins."]}, "run_times": {"relaxation_and_ground_state": ["The learned potential PET-MAD, first guess at the structure, which DFT may not use (16 atoms): 15 s on 4 vCPUs (AMD EPYC).", "r²SCAN single point, 13 runs (16 atoms): from 19 s (36 k-points, spin-polarised) to 70 s (108 k-points, spin-polarised, light settings) on 4 vCPUs (Intel Xeon), summing to 9.3 min.", "r²SCAN single point (16 atoms, 686 k-points): 16 s on 16 vCPUs (Intel Xeon).", "r²SCAN relaxation (16 atoms, 128 k-points, 5 steps): 7 s on 16 vCPUs (AMD EPYC).", "r²SCAN single point with band energies (16 atoms, 150 k-points, bands at 98 k-points): 14 s on 16 vCPUs (AMD EPYC).", "r²SCAN single point with density of states (16 atoms, 54 k-points, 432-point k-mesh for the density of states): 13 s on 16 vCPUs (Intel Xeon).", "r²SCAN+SOC single point with density of states (16 atoms, 54 k-points, 432-point k-mesh for the density of states): 25 s on 16 vCPUs (AMD EPYC).", "Together these used 58 vCPU-minutes."]}}